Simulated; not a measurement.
{"series": "Core levels after adsorption of compounds of W on α-cristobalite SiO₂(101) with 4.9 single silanols per nm²", "what_changes": "the ligands", "about": "These values are gathered from the members' own records, and the series may have further members that aren't given here. A pair of members is compared in the methods that have both. The methods disagree on it if two put it in opposite orders, each by more than any stated margin, and it's otherwise too close to tell if one is within that margin. Signs are counted likewise. A percentage is null where the mean size is within the margin. Agreement between methods doesn't show that they're right.", "quantities": [{"quantity": "W 4f7/2 binding energy from the clean face's vacuum level, in eV", "methods_and_checks": ["Plane-wave PAW DFT in VASP 6.6.1, as the difference of total energies with and without a core hole, corrected on a surface for the hole's periodic images. Each functional takes the same structure, which r²SCAN+rVV10 in our DFT code relaxed, mostly from a learned potential's proposal. Each element's binding energies are tied to one measured line, so the functionals' agreement on their size shows little, and it's their changes between members that test them. The runs have a frozen core, and on our test molecules r²SCAN's 2p shifts of Al, Si, P and S were on average 6 to 7% larger than all-electron PySCF's, by up to 0.6 eV, and some metals' were off by as large a share or more. A small shift whose initial- and final-state parts nearly cancel can be off by a larger one. A member with unlike atoms of an element gives the sort that its note names. Unless the quantity names an element, that atom can be of another element from one member to the next, as the one that binds comes first. Outside metals each face has its own zero, its vacuum level, so a change of binding energy between faces includes that of their potentials, and spectra wouldn't show it as it stands. Members can differ in their site and coverage, and their own records have the known errors."], "members": [{"member": "WO2Cl2", "note": "4f7/2 of W in WO2Cl2, bonded to 2 O and 2 Cl, and to O of the surface; its sort is unchecked against measurements", "r²SCAN": 41.65, "HSE06": 41.91, "PBEsol": 41.2}, {"member": "WOF4", "note": "4f7/2 of W in WOF4, bonded to O and 4 F, and to O of the surface; its own record has a doubt; its sort is unchecked against measurements. Its energy was slow to settle, probably as electrons drifted into a level that the hole pulls down, so every functional's value may include some or all of that transfer.", "r²SCAN": 43.41, "HSE06": 43.84, "PBEsol": 42.86}, {"member": "WCl5", "note": "4f7/2 of W in WCl5, bonded to 5 Cl, and to O of the surface; its own record has a doubt; its sort is unchecked against measurements", "r²SCAN": 41.03, "HSE06": 41.34}, {"member": "W(NtBu)2(NMe2)2", "note": "4f7/2 of W in W(NtBu)2(NMe2)2 (which has no bond to the surface), bonded to 4 N; its sort is unchecked against measurements", "r²SCAN": 39.02, "HSE06": 39.2, "PBEsol": 38.72}], "agreement": {"margin": 0.1, "all methods": {"on_each_member's_sign": {"agree": 4, "disagree": 0}, "on_each_pair's_order": {"agree": 6, "disagree": 0}}, "HSE06 against r²SCAN": {"on_each_member's_sign": {"agree": 4, "disagree": 0}, "on_each_pair's_order": {"agree": 6, "disagree": 0}, "mean_difference": 0.295, "mean_absolute_difference_as_percent_of_the_mean_size": 0.7, "mean_absolute_difference_in_changes_between_members_as_percent_of_their_mean_size": 5.8}, "PBEsol against r²SCAN": {"on_each_member's_sign": {"agree": 3, "disagree": 0}, "on_each_pair's_order": {"agree": 3, "disagree": 0}, "mean_difference": -0.433, "mean_absolute_difference_as_percent_of_the_mean_size": 1.0, "mean_absolute_difference_in_changes_between_members_as_percent_of_their_mean_size": 5.7}}}, {"quantity": "shift of the named atom's line from the free molecule's, in eV", "methods_and_checks": ["Plane-wave PAW DFT in VASP 6.6.1, as the difference of total energies with and without a core hole, corrected on a surface for the hole's periodic images. Each functional takes the same structure, which r²SCAN+rVV10 in our DFT code relaxed, mostly from a learned potential's proposal. Each element's binding energies are tied to one measured line, so the functionals' agreement on their size shows little, and it's their changes between members that test them. The runs have a frozen core, and on our test molecules r²SCAN's 2p shifts of Al, Si, P and S were on average 6 to 7% larger than all-electron PySCF's, by up to 0.6 eV, and some metals' were off by as large a share or more. A small shift whose initial- and final-state parts nearly cancel can be off by a larger one. A member with unlike atoms of an element gives the sort that its note names. Unless the quantity names an element, that atom can be of another element from one member to the next, as the one that binds comes first. Outside metals each face has its own zero, its vacuum level, so a change of binding energy between faces includes that of their potentials, and spectra wouldn't show it as it stands. Members can differ in their site and coverage, and their own records have the known errors."], "members": [{"member": "WO2Cl2", "note": "4f7/2 of W in WO2Cl2, bonded to 2 O and 2 Cl, and to O of the surface; counted from free WO2Cl2's W bonded to 2 O and 2 Cl; its sort is unchecked against measurements", "r²SCAN": -0.67, "HSE06": -0.65, "PBEsol": -0.72}, {"member": "WOF4", "note": "4f7/2 of W in WOF4, bonded to O and 4 F, and to O of the surface; counted from free WOF4's W bonded to O and 4 F; its own record has a doubt; its sort is unchecked against measurements. Its energy was slow to settle, probably as electrons drifted into a level that the hole pulls down, so every functional's value may include some or all of that transfer.", "r²SCAN": -1.27, "HSE06": -1.25, "PBEsol": -1.28}, {"member": "W(NtBu)2(NMe2)2", "note": "4f7/2 of W in W(NtBu)2(NMe2)2 (which has no bond to the surface), bonded to 4 N; counted from free W(NtBu)2(NMe2)2's W bonded to 4 N; its sort is unchecked against measurements", "r²SCAN": 0.88, "HSE06": 0.89, "PBEsol": 0.86}], "agreement": {"margin": 0.1, "all methods": {"on_each_member's_sign": {"agree": 3, "disagree": 0}, "on_each_pair's_order": {"agree": 3, "disagree": 0}}, "HSE06 against r²SCAN": {"on_each_member's_sign": {"agree": 3, "disagree": 0}, "on_each_pair's_order": {"agree": 3, "disagree": 0}, "mean_difference": 0.0167, "mean_absolute_difference_as_percent_of_the_mean_size": 1.8, "mean_absolute_difference_in_changes_between_members_as_percent_of_their_mean_size": 0.5}, "PBEsol against r²SCAN": {"on_each_member's_sign": {"agree": 3, "disagree": 0}, "on_each_pair's_order": {"agree": 3, "disagree": 0}, "mean_difference": -0.0267, "mean_absolute_difference_as_percent_of_the_mean_size": 2.8, "mean_absolute_difference_in_changes_between_members_as_percent_of_their_mean_size": 1.9}}}, {"quantity": "Cl 2p3/2 binding energy from the clean face's vacuum level, in eV", "methods_and_checks": ["Plane-wave PAW DFT in VASP 6.6.1, as the difference of total energies with and without a core hole, corrected on a surface for the hole's periodic images. Each functional takes the same structure, which r²SCAN+rVV10 in our DFT code relaxed, mostly from a learned potential's proposal. Each element's binding energies are tied to one measured line, so the functionals' agreement on their size shows little, and it's their changes between members that test them. The runs have a frozen core, and on our test molecules r²SCAN's 2p shifts of Al, Si, P and S were on average 6 to 7% larger than all-electron PySCF's, by up to 0.6 eV, and some metals' were off by as large a share or more. A small shift whose initial- and final-state parts nearly cancel can be off by a larger one. A member with unlike atoms of an element gives the sort that its note names. Unless the quantity names an element, that atom can be of another element from one member to the next, as the one that binds comes first. Outside metals each face has its own zero, its vacuum level, so a change of binding energy between faces includes that of their potentials, and spectra wouldn't show it as it stands. Members can differ in their site and coverage, and their own records have the known errors."], "members": [{"member": "WO2Cl2", "note": "2p3/2 of Cl in WO2Cl2, bonded to W; its sort is unchecked against measurements", "r²SCAN": 205.68, "HSE06": 205.71, "PBEsol": 205.66}, {"member": "WCl5", "note": "2p3/2 of Cl in WCl5, bonded to W; the mean of 2 at 204.39 and 3 at 204.64 in r²SCAN; its own record has a doubt; its sort is unchecked against measurements. At least one line's energy was slow to settle, probably as electrons drifted into a level that the hole pulls down, so every functional's value may include some or all of that transfer.", "r²SCAN": 204.54, "HSE06": 204.55}], "agreement": {"margin": 0.1, "all methods": {"on_each_member's_sign": {"agree": 2, "disagree": 0}, "on_each_pair's_order": {"agree": 1, "disagree": 0}}, "HSE06 against r²SCAN": {"on_each_member's_sign": {"agree": 2, "disagree": 0}, "on_each_pair's_order": {"agree": 1, "disagree": 0}, "mean_difference": 0.02, "mean_absolute_difference_as_percent_of_the_mean_size": 0.0, "mean_absolute_difference_in_changes_between_members_as_percent_of_their_mean_size": 1.8}}}, {"quantity": "O 1s binding energy from the clean face's vacuum level, in eV", "methods_and_checks": ["Plane-wave PAW DFT in VASP 6.6.1, as the difference of total energies with and without a core hole, corrected on a surface for the hole's periodic images. Each functional takes the same structure, which r²SCAN+rVV10 in our DFT code relaxed, mostly from a learned potential's proposal. Each element's binding energies are tied to one measured line, so the functionals' agreement on their size shows little, and it's their changes between members that test them. The runs have a frozen core, and on our test molecules r²SCAN's 2p shifts of Al, Si, P and S were on average 6 to 7% larger than all-electron PySCF's, by up to 0.6 eV, and some metals' were off by as large a share or more. A small shift whose initial- and final-state parts nearly cancel can be off by a larger one. A member with unlike atoms of an element gives the sort that its note names. Unless the quantity names an element, that atom can be of another element from one member to the next, as the one that binds comes first. Outside metals each face has its own zero, its vacuum level, so a change of binding energy between faces includes that of their potentials, and spectra wouldn't show it as it stands. Members can differ in their site and coverage, and their own records have the known errors."], "members": [{"member": "WO2Cl2", "note": "1s of O in WO2Cl2, bonded to W; its sort is unchecked against measurements", "r²SCAN": 537.29, "HSE06": 537.35, "PBEsol": 537.33}, {"member": "WOF4", "note": "1s of O in WOF4, bonded to W; its sort is unchecked against measurements", "r²SCAN": 538.24, "HSE06": 538.39, "PBEsol": 538.2}], "agreement": {"margin": 0.1, "all methods": {"on_each_member's_sign": {"agree": 2, "disagree": 0}, "on_each_pair's_order": {"agree": 1, "disagree": 0}}, "HSE06 against r²SCAN": {"on_each_member's_sign": {"agree": 2, "disagree": 0}, "on_each_pair's_order": {"agree": 1, "disagree": 0}, "mean_difference": 0.105, "mean_absolute_difference_as_percent_of_the_mean_size": 0.0, "mean_absolute_difference_in_changes_between_members_as_percent_of_their_mean_size": 9.5}, "PBEsol against r²SCAN": {"on_each_member's_sign": {"agree": 2, "disagree": 0}, "on_each_pair's_order": {"agree": 1, "disagree": 0}, "mean_difference": 0.0, "mean_absolute_difference_as_percent_of_the_mean_size": 0.0, "mean_absolute_difference_in_changes_between_members_as_percent_of_their_mean_size": 8.4}}}, {"quantity": "shift from the substrate's own line, of a surface atom that the species has changed, in eV", "methods_and_checks": ["Plane-wave PAW DFT in VASP 6.6.1, as the difference of total energies with and without a core hole, corrected on a surface for the hole's periodic images. Each functional takes the same structure, which r²SCAN+rVV10 in our DFT code relaxed, mostly from a learned potential's proposal. Each element's binding energies are tied to one measured line, so the functionals' agreement on their size shows little, and it's their changes between members that test them. The runs have a frozen core, and on our test molecules r²SCAN's 2p shifts of Al, Si, P and S were on average 6 to 7% larger than all-electron PySCF's, by up to 0.6 eV, and some metals' were off by as large a share or more. A small shift whose initial- and final-state parts nearly cancel can be off by a larger one. A member with unlike atoms of an element gives the sort that its note names. Unless the quantity names an element, that atom can be of another element from one member to the next, as the one that binds comes first. Outside metals each face has its own zero, its vacuum level, so a change of binding energy between faces includes that of their potentials, and spectra wouldn't show it as it stands. Members can differ in their site and coverage, and their own records have the known errors."], "members": [{"member": "WO2Cl2", "note": "1s of surface O bonded to H and Si, and to W of the species; its sort is unchecked against measurements", "r²SCAN": 0.99, "HSE06": 1.03, "PBEsol": 0.92}, {"member": "WOF4", "note": "1s of surface O bonded to H and Si, and to W of the species; its sort is unchecked against measurements", "r²SCAN": 1.39, "HSE06": 1.45, "PBEsol": 1.31}, {"member": "WCl5", "note": "1s of surface O bonded to H and Si, and to W of the species; its own record has a doubt; its sort is unchecked against measurements", "r²SCAN": 1.19, "HSE06": 1.25}], "agreement": {"margin": 0.1, "all methods": {"on_each_member's_sign": {"agree": 3, "disagree": 0}, "on_each_pair's_order": {"agree": 3, "disagree": 0}}, "HSE06 against r²SCAN": {"on_each_member's_sign": {"agree": 3, "disagree": 0}, "on_each_pair's_order": {"agree": 3, "disagree": 0}, "mean_difference": 0.0533, "mean_absolute_difference_as_percent_of_the_mean_size": 4.5, "mean_absolute_difference_in_changes_between_members_as_percent_of_their_mean_size": 5.0}, "PBEsol against r²SCAN": {"on_each_member's_sign": {"agree": 2, "disagree": 0}, "on_each_pair's_order": {"agree": 1, "disagree": 0}, "mean_difference": -0.075, "mean_absolute_difference_as_percent_of_the_mean_size": 6.3, "mean_absolute_difference_in_changes_between_members_as_percent_of_their_mean_size": 2.5}}}]}